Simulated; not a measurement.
{"formula": "Pt2Cu3Zn8", "space_group": "C2/m", "property": "Bader charges", "method": {"name": "r²SCAN, with Bader's analysis of the density", "program": "our DFT code", "known_error": "In our tests on over 100 crystals, our DFT code's and VASP's mean charges of an element differed by 0.01 e in the median, and by about 0.3 e at most, in perchlorates, where our DFT code's match a calculation with all the electrons."}, "notes": ["Sites are numbered by element in the order of the structure's list, and are given only where an element's atoms differ by 0.05 e or more.", "A Bader charge is not an oxidation state: in a salt it's usually smaller, and in an alloy it also counts how the atoms share the space.", "Our own script averages the atoms' charges, and gives any maximum of the density on a bond between two like atoms of a non-metal or metalloid to those atoms.", "Electrons between the atoms, as in an electride, count as an atom's unless the density has a maximum there.", "The values leave out spin–orbit coupling."], "values": {"mean_charges_e": {"Pt": -1.06, "Cu": -0.04, "Zn": 0.28}, "charges_of_unlike_sites_e": {"Zn1": 0.37, "Zn2": 0.15, "Zn3": 0.3}, "mean_basin_volumes_Å3": {"Pt": 21.4, "Cu": 13.1, "Zn": 13.7}}, "structure": {"cell": {"a": 11.008, "b": 7.072, "c": 4.982, "beta": 98.66}, "sites": [["Pt", "4i", 0.207, 0, 0.8117], ["Cu", "2a", 0, 0, 0], ["Cu", "4h", 0, 0.1696, 0.5], ["Zn", "4i", 0.1944, 0, 0.3159], ["Zn", "4i", 0.4094, 0, 0.6158], ["Zn", "8j", 0.113, 0.3141, 0.9223]], "relaxed_in": "r²SCAN", "starting_structure": "a calculated one from the Alexandria database"}, "ground_state": {"method": "r²SCAN", "program": "our DFT code", "energy_above_hull_meV_per_atom": 109, "magnetic_order": "none"}, "run_times": {"this_property": ["Our DFT code, r²SCAN single point with Bader charges (13 atoms, 480 k-points): 29 s on 16 vCPUs (Intel Xeon)."]}}